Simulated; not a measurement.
{"formula": "Ag2SO4", "space_group": "Fddd", "property": "relaxed structure and formation energy", "method": {"name": "r²SCAN", "program": "dft", "known_error": "On oxides and halides in our tests, it missed measured formation enthalpies by 0.07 eV per atom and volumes by 1% on average. Its competing phases and elements may have used any of our builds. Put on one zero, their energies agreed within 0.13 meV per atom in nine of ten, but about one magnetic run in fifty ended in another state."}, "notes": ["The hull is built from a list of measured and predicted phases of these elements, in the same method. Most of those were relaxed by a learned potential and then loosely by DFT, which in a few left the potential's cell as it was.", "In our tests the cohesive energies of 22 transition metals missed by 0.4 eV per atom on average, and a compound carries its elements' errors in proportion.", "The formation energy is relative to fcc Ag, orthorhombic S₈ and O₂ molecules.", "Our list of phases has no other structure of this formula, so none was compared.", "r²SCAN puts Cu's and Ag's filled d levels too high, so such a compound's gap is typically 0.8 to 1.5 eV too narrow, and can close."], "values": {"formation_energy_eV_per_atom": -0.986, "energy_above_hull_meV_per_atom": 0, "cohesive_energy_eV_per_atom": 3.85, "band_gap_eV": 1.69, "gap_is_direct": false, "least_direct_gap_eV": 1.95, "density_g_per_cm3": 5.41, "volume_Å3_per_atom": 13.68, "magnetic_order": "none", "dimensions_of_bonding": 3, "is_polar": false, "nearest_neighbours_Å": {"S–O": 1.49, "Ag–O": 2.36}, "neighbours": {"Ag": "6 O (2 at 2.36, 2 at 2.49 and 2 at 2.71 Å) and 2 Ag at 3.00 Å", "S": "4 O at 1.49 Å", "O": "1 S at 1.49 Å and 3 Ag (1 at 2.36, 1 at 2.49 and 1 at 2.71 Å)"}, "lowest_mixture_of_other_formulas": [{"formula": "Ag3SO4", "space_group": "Fm-3m", "share_of_atoms": 0.571, "formation_energy_eV_per_atom": -0.901, "structure_is_from": "our own calculations"}, {"formula": "AgSO4", "space_group": "C2/c", "share_of_atoms": 0.429, "formation_energy_eV_per_atom": -1.013, "structure_is_from": "the Materials Project"}], "energy_above_that_mixture_meV_per_atom": -38}, "measured": ["Measured at an unlisted temperature: a = 5.796 Å, b = 10.224 Å and c = 12.667 Å (Brese et al., Journal of Solid State Chemistry, 1990; COD 1509700). The relaxed volume is 2.1% larger. In the measured cell, the relaxed fractional coordinates put every atom within 0.18 Å of its measured place.", "The measured enthalpy of formation is −1.06 eV per atom, at 298 K, taken here to be of the form with space group Fddd (quoted by the CRC Handbook of Chemistry and Physics, 2000).", "The measured optical gap is 3.86 eV, at room temperature, by diffuse reflectance, on a polycrystalline sample, taken here to be of the form with space group Fddd (Yang et al., arXiv:2104.07920, 2021).", "The measured heat capacity is 18.77 J/(K·mol of atoms), at 298.15 K (quoted by the CRC Handbook of Chemistry and Physics, 2000).", "The measured standard entropy is 28.63 J/(K·mol of atoms), at 298.15 K (quoted by the CRC Handbook of Chemistry and Physics, 2000).", "A measured enthalpy of formation is usually for about 298 K, and from the elements in their standard states. It includes zero-point motion and the heat that the compound and its elements take up from 0 K, which a calculated formation energy leaves out.", "Measured: band gap 3.86 eV (orthorhombic, powder, 300 K, UV-vis-NIR diffuse reflectance).", "Measured: density 5.45 g/cm³ (orthorhombic).", "Measured: density 5450 kg/m³ (302 K).", "Measured: formation enthalpy -717.1 kJ/mol (orthorhombic, 298 K).", "Measured: formation enthalpy -716 kJ/mol (298.15 K, evaluated thermochemical table).", "Measured: volume 13.40 Å³/atom (diffraction)."], "structure": {"origin_choice": 2, "cell": {"a": 5.573, "b": 10.964, "c": 12.539}, "sites": [["Ag", "16f", 0.125, 0.4262, 0.125], ["S", "8a", 0.125, 0.125, 0.125], ["O", "32h", 0.0267, 0.2955, 0.4436]], "relaxed_in": "r²SCAN", "before_relaxation": {"source": "a calculated one from the Materials Project", "space_group": "P1", "cell": {"a": 5.7, "b": 6.388, "c": 6.864, "alpha": 79.32, "beta": 65.47, "gamma": 63.5}, "sites": [["Ag", "1a", 0, 0, 0], ["Ag", "1a", 0.1479, 0.6966, 0.4881], ["Ag", "1a", 0.3986, 0.2065, 0.9967], ["Ag", "1a", 0.7533, 0.5058, 0.4913], ["S", "1a", 0.4495, 0.1075, 0.4932], ["S", "1a", 0.7054, 0.5956, 0.9854], ["O", "1a", 0.2842, 0.2526, 0.3571], ["O", "1a", 0.2993, 0.9515, 0.6329], ["O", "1a", 0.4089, 0.7573, 0.1338], ["O", "1a", 0.4495, 0.2539, 0.6261], ["O", "1a", 0.6871, 0.4473, 0.8582], ["O", "1a", 0.7397, 0.9465, 0.3617], ["O", "1a", 0.8352, 0.7503, 0.858], ["O", "1a", 0.8681, 0.4401, 0.1309]]}}, "notes_on_the_results": {"notes": ["DFT reaches this structure both by itself and after a learned potential has taken the relaxation's first steps. No distortion of lower symmetry was looked for, except any that an order of spins or orbitals brings, so the crystal may be unstable against one.", "The crystal's relaxation began in space group P1 with 14 atoms in the primitive cell, and ended within 0.03 Å of the higher symmetry of space group Fddd.", "Through its 6 O, Ag shares edges with 4 Ag and 1 S, and corners with 4 Ag (Ag–O–Ag 120°) and 4 S. Through its 4 O, S shares edges with 2 Ag, and corners with 8 Ag.", "The relaxed crystal is itself among the listed phases, one from the Materials Project, and the Materials Project or the COD lists a sample in its space group.", "No moments survive from a start with parallel spins.", "The band gap is indirect, from a point near k = (0, 0, 0.8) to Γ. The least direct gap lies at Γ. Here k is in the reciprocal axes of the conventional cell."]}, "run_times": {"relaxation_and_ground_state": ["The learned potential PET-MAD, first guess at the structure, which DFT may not use (14 atoms): 12 s on 4 vCPUs (AMD EPYC).", "r²SCAN single point, 2 runs (14 atoms, 48 k-points, spin-polarised): 34 to 39 s each on 4 vCPUs (AMD EPYC).", "r²SCAN relaxation, 3 runs (14 atoms): from 10 s (36 k-points, 6 steps) to 20 s (245 k-points, 2 steps) on 16 vCPUs (AMD EPYC), summing to 43 s.", "r²SCAN single point with band energies (14 atoms, 48 k-points, bands at 194 k-points): 23 s on 16 vCPUs (AMD EPYC).", "r²SCAN single point with band energies (14 atoms, 48 k-points, bands at 52 k-points): 25 s on 4 vCPUs (AMD EPYC).", "Together these used 25 vCPU-minutes."]}}